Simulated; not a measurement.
{"formula": "CrNiPd4", "space_group": "C2/m", "property": "plasma frequency and Fermi velocity", "method": {"name": "r²SCAN", "program": "The DFT code and BoltzTraP2 26.3.1", "known_error": "In our tests on 28 metals, its plasma frequencies missed the measured ones by 13% in the median and were mostly too high, most of all in the magnets Fe and FeSn, at 1.7 and 2.6 times the measured."}, "notes": ["BoltzTraP2 interpolated the bands from 14198 irreducible k-points. The sums over the Fermi surface are at 300 K, without spin–orbit coupling, averaged over magnetic domains. The plasma frequency is Drude's, unscreened. All electrons are taken to have one mean free path λ, which isn't calculated. Correlations that make electrons heavier are left out.", "These are the figures of the magnetic order that is given, and can change much with that order.", "The remaining notes are on the crystal's structure and ground state.", "r²SCAN puts the magnetic metals Cr, Fe and Co too low in energy beside many of their compounds, so one that has been made can seem unstable, most of all where that element is among its competing phases.", "r²SCAN can give a metal moments that are too large, or that the real one lacks, and can choose the wrong order."], "caution": "The crystal's structure or ground state is in some doubt; see the notes after the results.", "values": {"plasma_frequency_eV": 3.55, "rms_fermi_velocity_1e5_m_per_s": 2.84, "resistivity_times_mean_free_path_1e-16_ohm_m2": 13.3, "lowest_plasma_frequency_eV": 3.22, "highest_plasma_frequency_eV": 4.14, "resistivity_times_mean_free_path_along_best_axis_1e-16_ohm_m2": 11.0, "resistivity_times_mean_free_path_along_worst_axis_1e-16_ohm_m2": 15.1, "spin_polarisation_of_current_percent": 18}, "structure": {"cell": {"a": 8.852, "b": 3.674, "c": 5.529, "beta": 108.45}, "sites": [["Cr", "2a", 0, 0, 0], ["Ni", "2c", 0, 0, 0.5], ["Pd", "4i", 0.3397, 0, 0.6681], ["Pd", "4i", 0.3389, 0, 0.1724]], "relaxed_in": "r²SCAN", "starting_structure": "a calculated one from the Alexandria database"}, "ground_state": {"method": "r²SCAN", "program": "dft", "energy_above_hull_meV_per_atom": 51, "magnetic_order": "ferrimagnetic"}, "notes_on_the_results": {"notes": ["The plasma frequency is 4.14 eV at 7° from c, 3.23 along b and 3.22 at 7° from the normal to the bc plane, with a root mean square of 3.55.", "The resistivity times λ is 11.0 × 10⁻¹⁶ Ω m² at 9° from the normal to the ab plane, 14.7 at 9° from a and 15.1 along b, with a harmonic mean of 13.3.", "The mean plasma frequency is 2.73 eV for the majority spin and 2.28 eV for the minority spin, which add in squares. In these sums the two spins have 0.33 and 0.52 states per eV and atom, with root-mean-square velocities of 3.49 and 2.32 × 10⁵ m/s. With one relaxation time, the current's spin polarisation is 18%, in favour of the majority spin.", "The remaining notes are on the crystal's structure and ground state.", "A non-collinear magnetic order, of which none was calculated, is likely to be lower.", "In its magnetic order, a distortion strains the crystal by up to 0.4% and shifts atoms by up to 0.02 Å, which is averaged out in the structure that is given."]}, "run_times": {"this_property": ["r²SCAN single point with band energies, 66 runs (12 atoms, 648 k-points, spin-polarised): from 70 s (bands at 357 k-points) to 2.3 min (bands at 355 k-points) on 16 vCPUs (AMD EPYC), summing to 2.0 h.", "BoltzTraP2, band interpolation and Boltzmann transport, 3 runs (12 atoms): from 8 s (20 bands, 226 irreducible k-points) to 22 s (21 bands, 1,730 irreducible k-points) on 4 vCPUs (AMD EPYC), summing to 40 s.", "BoltzTraP2, band interpolation and Boltzmann transport, 2 runs (12 atoms, 21 bands): 66 s (4,999 irreducible k-points) and 9.0 min (14,198 irreducible k-points) on 32 vCPUs (AMD EPYC).", "Together these used 38 vCPU-hours."]}}